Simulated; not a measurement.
{"material": "amorphous SiO₂/largely crystalline HfO₂ with an oxide layer of 75% Lu and 25% Ti", "family": "dipole layers between amorphous silica and largely crystalline hafnia", "design": {"dopant": "Lu", "codopant": "Ti", "share": 25}, "added_cations_1e14_per_cm2": {"Lu": 5.44, "Ti": 1.81}, "method": "Learned potentials made this structure. NEP89 quenched the two films, and PET-MAD relaxed them, and then, with every mass set to 25 u, melted the middle of the stack at 5000 K, held it at 3200 K for 4.5 ps, cooled it to 1400 K in 9 ps and then to 100 K, and relaxed it. r²SCAN at 500 eV (PAW, Γ point, dipole correction) then relaxed it for up to 12 steps, towards 0.12 eV/Å. Atoms tagged 0 stayed where the potentials put them, and those tagged 2 moved as one body. The undoped stacks' and crystalline oxides' values were calculated beforehand in the DFT code, with the same PAW files. A threshold shift is the vacuum step of a blank, which is the same stack with a layer of HfO₂, less this stack's.", "check_against_measurements": "This method missed its check: for six elements, differences between mean shifts were 0.32 V off, where 0.25 was allowed and predicting no change gives 0.44. That supports a large change's direction, and not its size. The other quantities are unchecked. No measured shift was compared for Lu. Measured with Ti alone, in other stacks: about +0.25 V for 1 nm of its oxide (Maeng et al., Applied Physics Letters 96, 082905, 2010).", "limits": "There is no silicon channel, gate metal or fixed charge, and the layer was put at the interface by hand. The potentials have no explicit long-range electrostatics. PET-MAD's energies favour large dipoles more than r²SCAN's do, so it probably exaggerates differences between layers. The slab's free faces can set its gap. The melt's height is fixed by an assumed volume for each oxide, which the added thickness mostly repeats.", "note": "This is one small glass. Its step scatters from glass to glass by 0.6 to 1.2 V, depending on the layer, so only the mean of many is a prediction. A state's shares are as the DFT code divides it among the atoms, and another division would give other shares.", "zero_of_the_shifts": "The blank only adds HfO₂ to HfO₂, which should shift nothing, yet its vacuum step lies 0.26 ± 0.05 V from that of the stack with no layer, for an unknown cause. So the zero of these shifts is unsure by about that much, and those from the blank were mostly more negative than the measured ones. This layer's mean shift is negative from the blank and positive from the stack with no layer, so the calculation doesn't show which way it moves a threshold.", "threshold_shift_of_all_cells_V": {"mean": -0.221, "standard_error": 0.071, "cells": 128, "mean_from_the_stack_with_no_layer": 0.044}, "r2SCAN": {"vacuum_step_hafnia_less_silica_eV": -0.543, "slab_gap_eV": 3.06, "highest_filled_state_shares": {"Si": 0.0, "O": 0.95, "Hf": 0.05, "Ti": 0.0, "Lu": 0.0}, "lowest_empty_state_shares": {"Si": 0.01, "O": 0.23, "Hf": 0.05, "Ti": 0.71, "Lu": 0.0}, "threshold_shift_V": -1.549, "largest_force_left_eV_per_angstrom": 2.244, "dopants": {"Lu": {"effective_coordination_number": 5.16, "oxygen_bond_angstrom": 2.21, "share_of_its_oxygens_on_Si": 0.56, "share_of_its_oxygens_on_Hf": 0.56}, "Ti": {"effective_coordination_number": 4.08, "oxygen_bond_angstrom": 1.851, "share_of_its_oxygens_on_Si": 0.22, "share_of_its_oxygens_on_Hf": 0.78}}, "Si_O_Si_bridges": 41, "oxygens_on_one_Si": 14, "O_O_bonds": 0}, "structure_from_the_learned_potentials": {"cell_angstrom": [10.5, 10.5, 29.0], "elements": "Si O Si Si Si O O O O Si O O Si O O O O O Si O O Si O O Si Si O Si O Si O O O O Si O O Si O Si O O O Si Si O Si Si Si O Si O O O Si O O O O O O O O Si O O O O O Si O O O Hf Hf Hf Hf Hf Hf O Hf O Hf O O O O O Hf Hf O O O O Hf O O O Hf O O O O O Hf O O O O Hf Hf Hf Hf O O O O O O O O Hf O Hf O O O Hf O O O O Hf O O O O Hf O Hf O O Hf O Ti O Lu O O O Lu O O O O Lu O O Lu Ti O O O Lu Lu", "tags": "111101100011101111100011001001100010010001111001001111000110010000110111121221211111212122211222211112121211212212112211112112211122112222221222111111111111111111111", "positions_angstrom": [[9.208, 7.578, 12.01], [9.09, 8.942, 12.791], [5.456, 8.459, 14.749], [2.73, 7.95, 9.359], [8.864, 7.868, 6.436], [7.434, 0.764, 12.398], [0.881, 3.747, 12.444], [5.533, 2.681, 6.773], [7.373, 4.471, 6.133], [2.384, 2.802, 8.989], [1.851, 8.977, 13.238], [9.345, 4.06, 10.428], [4.666, 3.096, 10.869], [10.433, 10.126, 8.664], [3.665, 9.27, 9.295], [8.339, 1.075, 9.798], [8.601, 7.953, 10.521], [3.605, 2.204, 9.987], [7.562, 7.516, 9.354], [9.747, 3.645, 5.484], [7.304, 3.575, 8.577], [9.928, 2.061, 5.864], [6.178, 2.472, 10.86], [2.197, 7.912, 10.848], [4.35, 5.27, 8.893], [6.373, 3.944, 7.283], [2.848, 6.484, 12.953], [0.784, 9.171, 7.652], [3.167, 4.187, 8.774], [6.83, 0.641, 13.927], [10.05, 1.708, 11.585], [6.188, 0.344, 5.754], [8.029, 0.079, 7.6], [1.421, 7.861, 8.337], [0.084, 3.141, 11.142], [2.064, 2.247, 7.525], [4.922, 0.519, 8.107], [8.17, 5.173, 13.725], [10.311, 8.581, 6.515], [8.949, 4.845, 6.266], [3.718, 6.763, 8.972], [0.259, 7.065, 12.254], [8.383, 6.279, 12.553], [8.478, 4.583, 9.157], [5.205, 9.754, 9.182], [1.906, 10.106, 6.968], [2.13, 1.106, 6.392], [7.028, 1.098, 10.786], [5.07, 1.144, 6.607], [5.334, 5.141, 7.624], [3.186, 9.94, 13.507], [3.329, 0.716, 12.587], [3.091, 0.08, 15.015], [7.543, 5.891, 9.526], [7.746, 10.481, 5.994], [3.649, 1.097, 5.808], [9.071, 6.394, 5.761], [4.935, 4.717, 10.362], [5.934, 10.472, 10.43], [9.815, 1.931, 7.493], [0.899, 1.515, 5.393], [1.364, 8.264, 16.58], [9.45, 4.824, 7.823], [9.256, 0.728, 8.432], [8.181, 7.773, 7.921], [7.981, 8.925, 5.554], [9.106, 3.864, 13.787], [5.689, 6.898, 14.499], [8.751, 1.072, 5.277], [1.812, 7.536, 12.363], [6.137, 8.352, 9.189], [1.048, 2.936, 9.834], [1.629, 1.322, 20.048], [6.991, 9.176, 23.294], [5.11, 7.689, 18.097], [8.741, 6.592, 22.195], [5.238, 1.34, 22.193], [3.702, 5.126, 19.551], [5.239, 6.589, 22.196], [3.412, 1.646, 18.149], [0.082, 5.149, 19.575], [8.311, 5.902, 15.198], [8.245, 2.12, 16.679], [4.477, 8.944, 13.563], [1.738, 10.471, 23.664], [6.605, 8.734, 18.98], [10.494, 5.183, 21.716], [10.453, 6.566, 18.04], [10.49, 9.178, 23.295], [1.739, 6.59, 22.2], [10.486, 10.432, 21.711], [8.178, 0.996, 14.841], [2.16, 2.906, 15.892], [3.488, 10.427, 21.709], [10.49, 3.926, 23.297], [6.991, 2.453, 21.905], [1.737, 2.776, 23.72], [1.819, 6.296, 20.03], [8.211, 7.43, 18.655], [0.634, 0.568, 17.741], [4.781, 3.491, 19.961], [8.741, 8.027, 23.722], [7.078, 3.498, 16.139], [5.239, 10.468, 23.665], [7.149, 0.178, 19.416], [10.491, 7.709, 21.905], [9.095, 9.055, 19.386], [8.782, 1.12, 20.071], [8.738, 10.469, 23.669], [3.27, 0.152, 19.58], [8.741, 1.341, 22.194], [3.49, 9.176, 23.293], [10.457, 10.499, 19.621], [1.739, 8.03, 23.723], [5.222, 0.762, 19.943], [8.835, 6.14, 20.018], [6.992, 10.426, 21.709], [3.489, 7.702, 21.907], [3.606, 9.022, 18.491], [0.937, 5.263, 15.297], [8.504, 7.995, 16.744], [1.213, 2.547, 17.812], [10.489, 2.46, 21.902], [0.419, 3.428, 14.421], [3.387, 6.508, 17.794], [6.991, 7.703, 21.906], [8.737, 5.218, 23.666], [1.844, 7.755, 18.425], [5.223, 8.657, 16.315], [1.516, 9.214, 19.738], [5.24, 2.776, 23.719], [3.486, 5.175, 21.713], [6.238, 5.204, 15.796], [10.231, 3.354, 18.953], [6.987, 5.177, 21.711], [3.489, 2.453, 21.906], [5.238, 5.218, 23.669], [3.488, 3.925, 23.296], [8.741, 2.777, 23.722], [1.737, 1.342, 22.191], [6.601, 6.383, 17.52], [5.24, 8.028, 23.72], [6.99, 3.924, 23.294], [1.739, 5.219, 23.676], [8.28, 9.532, 15.872], [8.141, 0.11, 17.342], [1.21, 10.324, 15.822], [5.586, 1.448, 14.384], [2.075, 4.296, 18.427], [6.792, 9.508, 14.472], [2.828, 4.906, 16.318], [6.629, 4.702, 13.691], [9.888, 9.418, 15.168], [4.365, 4.6, 14.927], [6.789, 1.93, 18.267], [9.735, 0.389, 13.069], [4.985, 6.594, 19.926], [4.719, 4.214, 17.53], [10.238, 6.946, 15.843], [5.025, 2.638, 18.445], [4.172, 3.405, 12.383], [10.077, 2.805, 16.431], [0.629, 1.377, 14.318], [4.673, 5.444, 12.983], [3.663, 2.158, 14.118]]}, "structure_after_r2SCAN": {"cell_angstrom": [10.5, 10.5, 29.0], "elements": "Si O Si Si Si O O O O Si O O Si O O O O O Si O O Si O O Si Si O Si O Si O O O O Si O O Si O Si O O O Si Si O Si Si Si O Si O O O Si O O O O O O O O Si O O O O O Si O O O Hf Hf Hf Hf Hf Hf O Hf O Hf O O O O O Hf Hf O O O O Hf O O O Hf O O O O O Hf O O O O Hf Hf Hf Hf O O O O O O O O Hf O Hf O O O Hf O O O O Hf O O O O Hf O Hf O O Hf O Ti O Lu O O O Lu O O O O Lu O O Lu Ti O O O Lu Lu", "tags": "111101100011101111100011001001100010010001111001001111000110010000110111121221211111212122211222211112121211212212112211112112211122112222221222111111111111111111111", "positions_angstrom": [[8.864, 7.439, 11.845], [8.966, 8.431, 13.084], [4.795, 8.704, 14.177], [2.708, 7.903, 9.387], [8.864, 7.868, 6.436], [7.3, 0.849, 12.375], [0.684, 3.674, 12.38], [5.533, 2.681, 6.773], [7.373, 4.471, 6.133], [2.384, 2.802, 8.989], [1.16, 9.06, 12.779], [9.278, 4.06, 10.376], [4.563, 3.167, 10.806], [10.433, 10.126, 8.664], [3.551, 9.286, 9.372], [8.197, 1.057, 9.744], [8.23, 8.21, 10.557], [3.627, 2.169, 9.887], [7.416, 7.59, 9.288], [9.747, 3.645, 5.484], [7.304, 3.575, 8.577], [9.928, 2.061, 5.864], [6.052, 2.517, 10.85], [2.351, 7.571, 10.914], [4.35, 5.27, 8.893], [6.373, 3.944, 7.283], [2.086, 6.549, 13.267], [0.784, 9.171, 7.652], [3.167, 4.187, 8.774], [6.163, 1.006, 13.67], [9.982, 1.604, 11.285], [6.188, 0.344, 5.754], [8.029, 0.079, 7.6], [1.421, 7.861, 8.337], [-0.021, 3.094, 11.02], [2.064, 2.247, 7.525], [4.922, 0.519, 8.107], [7.519, 5.111, 13.269], [10.311, 8.581, 6.515], [8.949, 4.845, 6.266], [3.718, 6.763, 8.972], [-0.085, 7.022, 11.546], [7.993, 6.141, 12.128], [8.444, 4.626, 9.127], [5.093, 9.782, 9.19], [1.906, 10.106, 6.968], [2.13, 1.106, 6.392], [6.903, 1.141, 10.747], [5.07, 1.144, 6.607], [5.334, 5.141, 7.624], [2.519, 10.056, 12.982], [2.327, 0.789, 11.986], [2.508, 0.192, 14.486], [7.536, 5.965, 9.467], [7.746, 10.481, 5.994], [3.649, 1.097, 5.808], [9.071, 6.394, 5.761], [4.953, 4.789, 10.339], [5.819, 10.468, 10.458], [9.815, 1.931, 7.493], [0.899, 1.515, 5.393], [0.341, 8.464, 16.028], [9.45, 4.824, 7.823], [9.256, 0.728, 8.432], [8.181, 7.773, 7.921], [7.981, 8.925, 5.554], [8.406, 3.781, 13.267], [5.284, 7.243, 13.806], [8.751, 1.072, 5.277], [1.337, 7.48, 12.202], [6.0, 8.387, 9.046], [1.043, 3.028, 9.788], [0.355, 1.655, 19.547], [5.723, 9.514, 22.761], [3.935, 7.988, 17.527], [7.473, 6.93, 21.662], [3.97, 1.678, 21.659], [2.526, 5.372, 19.041], [3.971, 6.928, 21.663], [2.235, 1.923, 17.69], [-1.169, 5.425, 19.044], [7.613, 5.924, 14.712], [7.449, 2.68, 16.884], [3.867, 9.143, 12.902], [0.47, 10.809, 23.13], [5.43, 9.134, 18.206], [9.226, 5.521, 21.182], [9.245, 6.934, 17.586], [9.222, 9.517, 22.761], [0.471, 6.928, 21.666], [9.218, 10.771, 21.177], [6.968, 1.534, 15.013], [1.37, 3.279, 15.502], [2.22, 10.766, 21.175], [9.222, 4.264, 22.763], [5.723, 2.791, 21.371], [0.469, 3.115, 23.187], [0.551, 6.629, 19.526], [7.166, 7.776, 18.056], [-0.123, 0.775, 17.338], [3.678, 3.77, 19.603], [7.473, 8.366, 23.188], [6.305, 4.039, 16.201], [3.971, 10.807, 23.132], [5.919, 0.416, 19.062], [9.223, 8.047, 21.371], [7.76, 9.308, 19.211], [7.56, 1.497, 19.587], [7.47, 10.807, 23.136], [1.955, 0.406, 19.056], [7.473, 1.679, 21.661], [2.222, 9.514, 22.76], [9.164, 10.777, 19.036], [0.471, 8.368, 23.19], [3.937, 1.038, 19.454], [7.586, 6.442, 19.462], [5.724, 10.764, 21.176], [2.221, 8.04, 21.374], [2.39, 9.341, 17.851], [-0.063, 5.504, 14.853], [7.583, 8.447, 16.17], [0.298, 2.821, 17.339], [9.221, 2.799, 21.368], [-0.354, 3.558, 14.195], [2.185, 6.756, 17.309], [5.722, 8.041, 21.372], [7.468, 5.557, 23.133], [0.637, 7.984, 17.953], [4.147, 8.638, 15.614], [0.266, 9.477, 19.231], [3.972, 3.115, 23.186], [2.218, 5.514, 21.18], [5.649, 5.638, 15.321], [8.725, 3.673, 18.157], [5.719, 5.515, 21.178], [2.221, 2.792, 21.372], [3.97, 5.556, 23.135], [2.22, 4.263, 22.763], [7.473, 3.115, 23.189], [0.469, 1.68, 21.658], [5.571, 6.756, 17.053], [3.972, 8.366, 23.186], [5.722, 4.263, 22.761], [0.471, 5.558, 23.142], [7.567, 10.212, 15.657], [7.715, 0.55, 17.306], [0.673, 10.521, 15.542], [4.721, 1.65, 13.359], [0.729, 4.535, 18.238], [6.042, 9.872, 14.222], [1.986, 5.37, 15.612], [5.948, 4.812, 13.225], [9.1, 10.237, 14.842], [3.835, 5.084, 14.649], [5.55, 2.017, 17.783], [9.634, 0.177, 12.693], [3.75, 6.933, 19.368], [3.332, 4.424, 17.274], [9.24, 7.296, 15.152], [3.854, 2.877, 18.101], [3.656, 3.622, 12.064], [9.292, 2.861, 15.905], [0.219, 1.485, 13.949], [4.067, 5.71, 12.611], [2.578, 2.281, 13.428]]}, "run_times": ["melt and quench of 2 cells with the learned potential PET-MAD, 64 runs (165 atoms): 2,186 to 5,502 s each on 4 vCPUs (AMD EPYC, Intel Xeon).", "r²SCAN relaxation, 128 runs (165 atoms): 105 to 862 s each on 16 vCPUs (AMD EPYC, Intel Xeon).", "HSE06 single point, 4 runs (165 atoms): 472 to 562 s each on 16 vCPUs (AMD EPYC)."]}